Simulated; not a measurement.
{"step": "CHC(C)CH(O)CC* → CHC(C)CHO* + C2*", "face": "Ir(100)", "about": "Part of a network of reactions for the thermal atomic layer deposition of Ir on itself. The slab was cut from the crystal at rev-vdW-DF2's lattice (a = 3.859 Å), and is 7.7 Å thick, with its lowest 60% of atoms held. In rev-vdW-DF2 its surface energy is 22% above that of the lowest face that was tried, (111). In rev-vdW-DF2's tests of this slab with Cl, CO and an adatom, a finer k-mesh than the energies' moved an energy of adsorption by up to 0.009 eV (0.5%), a wider cell (where the site was the same) by 0.02 eV (0.9%), and more held layers by 0.06 eV (3.3%), where the percentages are of those energies' mean size. This face is as it was cut. A real clean Ir(100) takes on a denser, nearly hexagonal top layer, which many adsorbates undo, and which wasn't calculated.", "method": "Plane-wave PAW DFT in our DFT code. rev-vdW-DF2 made the structures and vibrations, from starts that learned potentials proposed, and r²SCAN+rVV10, optB88-vdW and RPBE are single points on those structures. optB88-vdW is close kin to rev-vdW-DF2, so their agreement shows little, and RPBE has no dispersion, so it binds large fragments too weakly. A star marks what is adsorbed. Each fragment is alone in its cell on a clean face, where a film that grows is crowded and rough. Energies are electronic, with no zero-point energy unless they say so. The slab is Ir80, with its lowest 48 atoms held, in a cell of 1.19 nm² by 25 Å, with a dipole correction. Its k-mesh is 2×2 shifted for structures and 3×3 shifted for energies, which are extrapolated from a Gaussian smearing of 0.2 eV. Each energy had a search for lower electronic states. rev-vdW-DF2's also tested for a magnet, and the other methods have spin only where it found one. Wavenumbers are with the slab held still, so by the reduced mass the stretch of a bond to one of its atoms is too low, by up to about half where that atom is much the lighter. Reactants and products are each at their lowest found, and apart, from runs that aren't among those timed here. Atoms count as bonded within 1.22 times the sum of their covalent radii plus 0.1 Å, and hollows of different stacking aren't told apart.", "search": "The learned potential PET-MAD began 18 scans and 40 guesses with the bonds half made, and refined the lowest, which it also tried at 24 other places. Another learned potential climbed from 32 copies of the lowest tops. DFT tried 1 of the lowest paths, and a lower one may exist. Moves between sites and conformers are taken to be faster than the step. One calculator jumped between all these structures, which is the likely cause of any warning on its trajectory's energy.", "known_errors": ["Against 15 barriers of small molecules on Ru, Rh, Ir and NiAl, derived from measurements (three are those of functionals that match molecular beams, one of them RPBE), the mean absolute error was 0.41 eV (46% of the mean size) in rev-vdW-DF2, 0.50 (55%) in r²SCAN+rVV10, 0.35 (39%) in optB88-vdW and 0.16 (18%) in RPBE. On average rev-vdW-DF2 put the 7 from the gas 0.56 eV (77%) too low, the 5 splittings on the surface 0.29 eV (31%) too low and the 3 recombinations 0.28 eV (22%) too high. In rev-vdW-DF2, 29 differences between them of over 0.2 eV (0.87 on average) were 58% off, and 86% had the right sign. So rev-vdW-DF2 missed our pass mark (0.2 eV and 25%, with differences under 50% off and 85% right in sign). RPBE met it. Trends between faces are barely tested. No measured case had a halogen, a precursor or a large ligand, or was on Mo or a silicide.", "A random 162 steps were searched again on PET-MAD alone, about three times as hard and from another seed. In rev-vdW-DF2 its top was over 0.1 eV lower (about 14% of a typical barrier) in 24, and that much higher in 11. Only 10 of the lower ones were converged saddles that lead to the products, and those were at most 0.5 eV lower.", "As a test of the program alone, VASP made r²SCAN+rVV10 single points on the same structures for 1099 steps of smaller fragments without spin. Its barriers differed from our DFT code's by a mean 0.004 eV (0.6% of their mean size), and by at most 0.03."], "outcome": "The top is a saddle that was converged on DFT's forces, with a negative curvature along its mode. DFT relaxations from its two sides gave the structures before and after it. Those could stop at 0.05 eV/Å, so either may be a shelf and no true minimum.", "top_above_the_reactants_eV": {"rev-vdW-DF2": 0.41, "r²SCAN+rVV10": 0.42, "optB88-vdW": 0.31, "RPBE": 0.3, "range": "0.12 eV, 33% of their mean size (0.11 eV without RPBE)"}, "reaction_energy_eV": {"rev-vdW-DF2": -0.23, "r²SCAN+rVV10": -0.14, "optB88-vdW": -0.39, "RPBE": -0.7, "range": "0.56 eV, 153% of their mean size (0.25 eV without RPBE)", "signs": "agree"}, "rates": {"about": "By transition-state theory, at kT/h over the highest in free energy of the top and the two sides, with no tunnelling, diffusion or count of equivalent paths. Where two fragments meet, a constant is per site, and is to be multiplied by both coverages. The adsorbate's atoms vibrate harmonically on a rigid slab, with imaginary modes and those under 50 cm⁻¹ raised to that, which understates the entropy of what is loosely bound.", "°C": [200, 300, 400], "forward": {"rev-vdW-DF2_zero_point_change_to_the_top_eV": -0.03, "rev-vdW-DF2_prefactor_over_the_top_at_300_°C_per_s": "1.2e+13", "log10_rate_constant_per_s": {"rev-vdW-DF2": [8.9, 9.7, 10.2], "r²SCAN+rVV10": [8.8, 9.6, 10.2], "optB88-vdW": [10.0, 10.6, 11.0], "RPBE": [10.1, 10.6, 11.0], "range": [1.3, 1.0, 0.8], "range_without_RPBE": [1.2, 1.0, 0.8]}}, "backward": {"rev-vdW-DF2_zero_point_change_to_the_top_eV": 0.01, "rev-vdW-DF2_prefactor_over_the_top_at_300_°C_per_s": "3.6e+11", "log10_rate_constant_per_s": {"rev-vdW-DF2": [4.6, 5.8, 6.6], "r²SCAN+rVV10": [5.4, 6.5, 7.2], "optB88-vdW": [4.0, 5.3, 6.2], "RPBE": [0.8, 2.6, 3.9], "range": [4.6, 3.9, 3.3], "range_without_RPBE": [1.4, 1.2, 1.0]}}}, "in_rev-vdW-DF2": {"apart": {"CHC(C)CH(O)CC*": "C to 4 Ir; C to 2 Ir (×3); O to 1 Ir; C to 1 Ir", "C2*": "C to 2 Ir (×2)", "CHC(C)CHO*": "C to 2 Ir (×2); C to 1 Ir"}, "along_the_path": {"before": {"eV_against_the_top_on_the_structures_mesh": -0.42, "parting_C2–C3_Å": 1.55, "bonded": "C to 4 Ir; C to 2 Ir (×3); O to 1 Ir; C to 1 Ir"}, "top": {"eV_against_the_top_on_the_structures_mesh": 0.0, "parting_C2–C3_Å": 2.17, "bonded": "C to 2 Ir (×4); O to 1 Ir; C to 1 Ir"}, "after": {"eV_against_the_top_on_the_structures_mesh": -0.35, "parting_C2–C3_Å": 3.16, "bonded": "C to 2 Ir (×3); C to 3 Ir; O to 1 Ir; C to 1 Ir"}}, "at_the_top": {"bonds_to_the_slab_Å": {"C1–Ir(s)": [2.02, 2.04], "C2–Ir(s)": [2.02, 2.16], "O5–Ir(s)": [2.13], "C6–Ir(s)": [2.2], "C7–Ir(s)": [1.92, 1.94], "C8–Ir(s)": [2.03, 2.21]}, "own_bonds_Å": {"C1–C2": 1.39, "C3–H4": 1.1, "C3–O5": 1.29, "C3–C6": 1.49, "C6–C7": 1.45, "C6–C8": 1.43, "C8–H9": 1.09}, "bader_charge_e": -1.29, "bader_charges_e": {"C1": -0.34, "C2": -0.32, "C3": 0.77, "H4": 0.1, "O5": -1.01, "C6": -0.07, "C7": -0.3, "C8": -0.21, "H9": 0.08}, "work_function_eV": {"clean": 5.81, "with_it": 5.3}, "d_band_centre_of_the_bonded_atoms_when_clean_eV": -2.02, "largest_move_of_a_slab_atom_Å": 0.71, "wavenumbers_cm-1": "220i 179 221 282 321 347 358 391 413 437 456 535 569 618 640 749 821 853 927 1060 1165 1218 1254 1283 1344 3032 3054", "structure_Å": "C1 0.00 0.00 1.22; C2 -0.06 -1.35 1.55; C3 0.95 -2.93 2.63; H4 0.74 -2.51 3.62; O5 0.37 -4.05 2.34; C6 2.25 -2.74 1.92; C7 2.62 -3.90 1.15; C8 3.03 -1.56 1.71; H9 2.95 -0.70 2.39; Ir(s) 1.39 0.98 0.09; Ir(s) -1.36 0.99 0.09; Ir(s) 1.51 -1.72 0.12; Ir(s) -1.36 -1.80 0.07; Ir(s) 1.08 -4.88 0.50; Ir(s) 4.11 -4.46 0.07; Ir(s) 4.23 -1.69 0.08"}}, "run_times": ["a search for a fragment's poses with the learned potential PET-MAD (89 atoms): 729 s on 16 vCPUs (AMD EPYC).", "a search for a step's saddles with the learned potential PET-MAD (89 atoms): 1,170 s on 16 vCPUs (Intel Xeon).", "rev-vdW-DF2 search for a saddle and its ends in our DFT code, with the learned potential PET-MAD choosing the steps (89 atoms): 681 s on 16 vCPUs (AMD EPYC).", "rev-vdW-DF2 relaxation of a slab in our DFT code (80 atoms): 58 s on 16 vCPUs (Intel Xeon).", "rev-vdW-DF2 single point on a slab in our DFT code, with a search for lower electronic states, 3 runs (80 to 89 atoms): 29 to 641 s each on 16 vCPUs (AMD EPYC).", "r²SCAN+rVV10 single point on a slab in our DFT code, with a search for lower electronic states, 2 runs (80 to 89 atoms): 193 to 279 s each on 16 vCPUs (AMD EPYC).", "optB88-vdW single point on a slab in our DFT code, with a search for lower electronic states, 2 runs (80 to 89 atoms): 49 to 119 s each on 16 vCPUs (AMD EPYC).", "RPBE single point on a slab in our DFT code, with a search for lower electronic states, 2 runs (80 to 89 atoms): 56 to 135 s each on 16 vCPUs (AMD EPYC).", "searches for saddles and their ends with a learned potential, and not DFT (89 atoms): 24 s on one shared H100.", "rev-vdW-DF2 force constants of an adsorbate by finite differences in our DFT code, 2 runs (89 atoms): 626 to 984 s each on 16 vCPUs (AMD EPYC)."]}